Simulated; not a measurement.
{"formula": "ScZr2Rh5", "space_group": "Pbam", "property": "optical response and colour of a metal", "method": {"name": "r²SCAN", "program": "dft", "known_error": "In our tests on 21 metals, its reflectance near 633 nm missed the measured one by 4 percentage points in the median, but by 19 to 28 in copper, TiN and AuAl₂, and in an earlier test by 38 in VN."}, "notes": ["The spectrum is that of independent particles, without local fields or spin–orbit coupling. The free electrons' damping isn't calculated, but taken as 0.1 eV. The transitions between bands are smeared by 0.1 eV, and their lifetimes, which would smooth peaks and dips, are left out.", "A reflectance is a flat surface's at normal incidence, and the colour is that of its mirror reflection in daylight. They and ε are means over polarisations. The film is free-standing and has that mean ε, and the sunlight is AM1.5G. The sphere is far smaller than the wavelength, and a value for a range is a mean over photon energy. The dip is the lowest clear local minimum from 390 to 750 nm, and its place is only rough.", "The lowest plasmon is taken as the first energy at which ε₁ rises through zero with an ε₂ under 2, or under 5 if that zero is sharp. The strongest peak of energy loss can lie far higher. Over 8 eV ε₁ often grazes zero, so the plasmon can be many eV wide, and another zero could have counted. Its energy hasn't been tested against measurement."], "values": {"unscreened_plasma_energy_of_free_electrons_eV": 3.28, "least_unscreened_plasma_energy_over_polarisations_eV": 2.39, "polarisation_of_plasmon_and_onset": "along a", "lowest_plasmon_eV": 10.11, "interband_onset_eV": null, "reflectance_percent": {"450 nm": 50, "550 nm": 52, "633 nm": 55, "650 nm": 55}, "permittivity_at_633_nm": {"ε1": 4.2, "ε2": 26}, "dip_in_reflectance": {"wavelength_nm": 460, "reflectance_percent": 50}, "interband_ε2": {"0.5 eV": 63, "0.75 eV": 37, "1 eV": 32, "1.25 eV": 31, "1.5 eV": 30, "2 eV": 25, "3 eV": 20, "5 eV": 14}, "colour_CIELAB": {"L*": 78, "a*": 2, "b*": 2, "C*": 3}, "sunlight_absorbed_by_an_opaque_piece_percent": 43, "daylight_through_a_10_nm_film_percent": 20, "width_of_hyperbolic_range_eV": 0.0, "absorption_of_a_small_sphere_in_water_um2_per_um3": {"400 to 700 nm": 11, "700 to 1350 nm": 4.3}, "mean_interband_ε2_from_800_to_2500_nm": 36}, "structure": {"cell": {"a": 5.57, "b": 10.932, "c": 4.228}, "sites": [["Sc", "2a", 0, 0, 0], ["Zr", "4h", 0.1605, 0.3553, 0.5], ["Rh", "2c", 0, 0.5, 0], ["Rh", "4g", 0.0899, 0.7527, 0], ["Rh", "4h", 0.1836, 0.109, 0.5]], "relaxed_in": "r²SCAN", "starting_structure": "a guess, made by putting other elements into another crystal's structure, and relaxing or resizing it with learned potentials"}, "ground_state": {"method": "r²SCAN", "program": "dft", "energy_above_hull_meV_per_atom": 12, "magnetic_order": "none"}, "notes_on_the_results": {"notes": ["The free electrons' plasma energy is 3.28 eV (3.7 along a, 2.4 along b and 3.6 along c). The plasmon is given for light polarised along a, where the crystal conducts best. That polarisation's ε₁ first rises through zero at 0.88 eV, but with an ε₂ of 29 that is too damped to count as a plasmon. The lowest zero that is sharp, or has little loss, is the plasmon at 10.11 eV.", "For light polarised along a, the ε₂ of the transitions between bands is already over 1 at 0.3 eV, the lowest energy that is looked at, so no onset is given. A clear window, in which it stays under 1 just above the plasmon, is looked for only where the plasmon lies under 5 eV.", "At 633 nm, depending on the polarisation, it reflects 57% along a, 55% along b and 54% along c, a contrast of 3 points.", "The absorption of a small sphere of it in water has no strong, clear peak between 0.5 and 5 eV, but rises to 38 μm² per μm³ by 5 eV. The sphere's plasmon needs ε₁ near −3.5 and a small ε₂.", "From 3.55 eV to 4.14 eV, ε₁ is negative for one polarisation and positive for another, and that is the widest of several such stretches. But to count as hyperbolic it has to be larger in size than ε₂ in both, and no such range is 0.05 eV wide. Within that stretch it comes nearest at 3.81 eV, where ε is 1.3 + 17i along a, 2.6 + 17i along b and −2.7 + 18i along c."]}, "run_times": {"this_property": ["r²SCAN single point with independent-particle optics (16 atoms, 240 k-points, 120-point k-mesh for the optics, 280 bands, k·p interpolation between the k-points): 5.0 min on 4 vCPUs (Intel Xeon)."]}}